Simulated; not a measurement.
{"formula": "CsLiPuCl6", "space_group": "P-31c", "property": "band gap", "method": {"name": "HSE06, without phonons or spin–orbit coupling", "program": "dft", "known_error": "We have no test on such magnets, and in our tests on four magnetic dioxides of actinides HSE06 missed the measured gap by 0.3 eV on average."}, "notes": ["The least direct gap is taken within one spin.", "Spin–orbit coupling, which is left out, splits a partly filled f shell, and may change this gap markedly.", "The remaining notes are on the crystal's structure and ground state.", "A partly filled 5f shell has several states in r²SCAN, and a calculation can end in one that is up to 0.1 eV per atom above the lowest, with another gap and another ranking of the magnetic orders.", "r²SCAN puts the filled 5f levels of plutonium too high and the empty ones too low, so the real gap may be much wider than r²SCAN's, as it was by 1.5 to 2 eV in our tests of three dioxides.", "r²SCAN+rVV10 can choose the wrong magnetic order, or give one to a crystal that really has none."], "caution": "The crystal's structure or ground state is in some doubt; see the notes after the results.", "structure": {"cell": {"a": 6.673, "c": 15.479}, "sites": [["Cs", "2b", 0, 0, 0], ["Li", "2c", "1/3", "2/3", 0.25], ["Pu", "2d", "2/3", "1/3", 0.25], ["Cl", "12i", -0.0045, 0.3641, 0.655]], "relaxed_in": "r²SCAN+rVV10", "starting_structure": "a calculated one from the Alexandria database"}, "values": {"band_gap_eV": 2.88, "gap_type": "indirect", "least_direct_gap_eV": 2.94, "least_direct_gap_at": "M", "band_gap_with_spin_orbit_eV": null}, "ground_state": {"method": "r²SCAN+rVV10", "program": "dft", "energy_above_hull_meV_per_atom": 45, "band_gap_eV": 1.2, "band_gap_with_spin_orbit_eV": 1.08, "magnetic_order": "ferromagnetic", "kind_of_order_is_decided_in_this_method": false}, "notes_on_the_results": {"notes": ["Both edges belong to the majority spin.", "HSE06 with spin–orbit coupling isn't set up here for magnets. The change that the coupling makes in r²SCAN+rVV10 would leave a gap of 2.76 eV, but what it does to this partly filled shell there needn't hold in HSE06.", "The remaining notes are on the crystal's structure and ground state.", "The ground state's moments on plutonium are the spins alone, without the orbital moments that spin–orbit coupling brings. The real moments on plutonium, and their order, may be quite different, or they may vanish.", "The magnetic order is undecided, since the lowest states are too close to rank with confidence.", "A distortion to a lower symmetry strains the crystal by up to 1.4% and shifts atoms by up to 0.06 Å, which is averaged out in the structure that is given."]}, "run_times": {"this_property": ["HSE06 single point with band energies (18 atoms, 12 k-points, bands at 4 k-points, spin-polarised): 11 min on 16 vCPUs (Intel Xeon).", "HSE06 single point with band energies (18 atoms, 12 k-points, bands at 4 k-points, spin-polarised): 7.1 min on 32 vCPUs (Intel Xeon).", "PBEsol+U single point, 2 runs (18 atoms, 9 k-points, spin-polarised): 30 to 36 s each on 4 vCPUs (Intel Xeon).", "PBEsol+U search for the lowest filling of the orbitals (18 atoms, 9 k-points, spin-polarised, light settings): 1.9 min on 4 vCPUs (Intel Xeon).", "Together these used 6.9 vCPU-hours."]}}